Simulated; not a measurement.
{"formula": "IrZn3", "space_group": "P6_3/mmc", "property": "optical response and colour of a metal", "method": {"name": "r²SCAN", "program": "dft", "known_error": "In our tests on 21 metals, its reflectance near 633 nm missed the measured one by 4 percentage points in the median, but by 19 to 28 in copper, TiN and AuAl₂, and in an earlier test by 38 in VN."}, "notes": ["The spectrum is that of independent particles, without local fields or spin–orbit coupling. The free electrons' damping isn't calculated, but taken as 0.1 eV. The transitions between bands are smeared by 0.1 eV, and their lifetimes, which would smooth peaks and dips, are left out.", "A reflectance is a flat surface's at normal incidence, and the colour is that of its mirror reflection in daylight. They and ε are means over polarisations. The film is free-standing and has that mean ε, and the sunlight is AM1.5G. The sphere is far smaller than the wavelength, and a value for a range is a mean over photon energy.", "The lowest plasmon is taken as the first energy at which ε₁ rises through zero with an ε₂ under 2, or under 5 if that zero is sharp. The strongest peak of energy loss can lie far higher. Over 8 eV ε₁ often grazes zero, so the plasmon can be many eV wide, and another zero could have counted. Its energy hasn't been tested against measurement."], "values": {"unscreened_plasma_energy_of_free_electrons_eV": 6.04, "least_unscreened_plasma_energy_over_polarisations_eV": 5.52, "polarisation_of_plasmon_and_onset": "along c", "lowest_plasmon_eV": 16.9, "interband_onset_eV": null, "reflectance_percent": {"450 nm": 51, "550 nm": 60, "633 nm": 60, "650 nm": 62}, "permittivity_at_633_nm": {"ε1": -6.3, "ε2": 13}, "interband_ε2": {"0.5 eV": 93, "0.75 eV": 45, "1 eV": 27, "1.25 eV": 28, "1.5 eV": 19, "2 eV": 13, "3 eV": 9.0, "5 eV": 7.9}, "plasmonic_quality_−ε1/ε2_at_633_nm": 0.49, "colour_CIELAB": {"L*": 81, "a*": -3, "b*": 7, "C*": 7}, "sunlight_absorbed_by_an_opaque_piece_percent": 33, "daylight_through_a_10_nm_film_percent": 30, "width_of_hyperbolic_range_eV": 0.0, "absorption_of_a_small_sphere_in_water_um2_per_um3": {"400 to 700 nm": 22, "700 to 1350 nm": 4.5}, "mean_interband_ε2_from_800_to_2500_nm": 38}, "structure": {"cell": {"a": 5.37, "c": 4.361}, "sites": [["Ir", "2c", "1/3", "2/3", 0.25], ["Zn", "6h", 0.8311, 0.6622, 0.25]], "relaxed_in": "r²SCAN", "starting_structure": "a calculated one from the Open Quantum Materials Database"}, "ground_state": {"method": "r²SCAN", "program": "dft", "energy_above_hull_meV_per_atom": 42, "magnetic_order": "none"}, "notes_on_the_results": {"notes": ["The free electrons' plasma energy is 6.04 eV (5.5 across c and 7.0 along c). The plasmon is given for light polarised along c, where the crystal conducts best. That polarisation's ε₁ first rises through zero at 3.61 eV, but with an ε₂ of 6.5 that is too damped to count as a plasmon. The lowest zero that is sharp, or has little loss, is the plasmon at 16.90 eV.", "Up to 8 eV, the mean ε₂ of the transitions between bands has local peaks of 13 at 4.3 eV and 8.9 at 7.1 eV. For light polarised along c, the ε₂ of the transitions between bands is already over 1 at 0.3 eV, the lowest energy that is looked at, so no onset is given. A clear window, in which it stays under 1 just above the plasmon, is looked for only where the plasmon lies under 5 eV.", "At 633 nm, by axis, ε is −2.5 + 15i across c and −14 + 9.4i along c. Depending on the polarisation, it reflects 52% across c and 76% along c, a contrast of 24 points.", "Between 0.5 and 5 eV, a small sphere of it in water absorbs with its most prominent peak at 3.24 eV, where its cross-section for each volume is 41 μm² per μm³ and ε is −2.2 + 6.9i for the polarisation that absorbs most. By 5 eV that cross-section has risen further, to 65. The sphere's plasmon needs ε₁ near −3.5 and a small ε₂.", "From 3.28 eV to 3.60 eV, ε₁ is negative for one polarisation and positive for another, and that is the widest of several such stretches. But to count as hyperbolic it has to be larger in size than ε₂ in both, and no such range is 0.05 eV wide. Within that stretch it comes nearest at 3.41 eV, where ε is 1.5 + 8.1i across c and −1.2 + 6.5i along c.", "The remaining notes are on the crystal's structure and ground state.", "Another structure of this formula, one from OQMD in space group Pmmn, lies 33 meV per atom below the crystal."]}, "run_times": {"this_property": ["r²SCAN single point with independent-particle optics (8 atoms, 640 k-points, 101 bands, k·p interpolation between the k-points): 84 s on 4 vCPUs (Intel Xeon)."]}}